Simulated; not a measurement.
{"title": "ClF₃ breaking its Cl–F bond, on bare GaN(10-10)", "sort": "an etchant's dissociation", "process": "chemical etching, by neutral molecules or atoms in a vacuum, with no ions, light or solvent", "equation": "the surface + ClF₃(g) → ClF (on 1 N) + 2 F (each on 1 Ga)", "notation": "A star marks an atom that is bound to the rest of the solid, a dot a dangling bond, and (g) one molecule or atom in the gas.", "surface": "bare GaN(10-10).", "molecules": ["ClF₃, chlorine trifluoride"], "series": [{"series": "A molecule breaks one of its bonds on a bare surface (the surface: bare GaN(10-10))", "what_changes": "the etchant", "here": "ClF₃"}, {"series": "A molecule breaks one of its bonds on a bare surface (the etchant: ClF₃)", "what_changes": "the surface and its site", "here": "bare GaN(10-10)"}], "method": {"slab": "The slab was cut from the bulk crystal, with 4 bilayers and a bare, relaxed back. The lowest 2 are held. For this record DFT relaxed all but the 48 held atoms of the slab's 96 (Ga₄₈N₄₈), in a periodic cell of 10.85 by 10.35 Å at 118° (0.99 nm²) that is 25 Å high. The cell's sides and the held atoms' places were set beforehand, with our DFT code, another plane-wave PAW code.", "dft": "Plane-wave PAW DFT in VASP 6.6.1, with a cutoff of 500 eV, the Γ point alone, Gaussian smearing of 0.01 eV and a dipole correction. Each gas is one molecule in a box, at the same cutoff. The PAW datasets are VASP's Cl_h, F_GW_new, Ga_d and N_GW_new, whose projectors are applied in real space on slabs. Structures were converged on r²SCAN+rVV10's own forces, to 0.03 eV/Å unless a doubt says otherwise, by our optimiser, in which a learned potential only chooses the next point. A few later relaxations took BFGS steps instead. Each energy is then a single point from a fresh start, with its total moment held at a whole number. Where a closed shell on a slab had orbitals that polarise easily, or a narrow gap, a start with opposed moments was tried too, and a triplet if that won, if the gap was narrow or, in r²SCAN+rVV10, if one atom had filled and empty levels close together. A molecule with a small gap was tried at other total moments. Other methods began from r²SCAN+rVV10's moments, and on a slab kept an open shell's total. The lowest state is given, and that search can miss a lower one. The values in HSE06-D3(BJ), rev-vdW-DF2 and RPBE are such single points on r²SCAN+rVV10's structures, and not those methods' own minima or saddles. RPBE has no dispersion term, so can put a state that dispersion binds, as it does a large adsorbed molecule, far too high. Short launches in RPBE start each run, seed its spins, and print the charges of r²SCAN+rVV10's orbitals, which they then hold still. Their energies and forces, of which VASP can warn, aren't used. HSE06's exact exchange is on VASP's coarser grid (PRECFOCK = Fast), which by an estimate puts about 1% of such cases off by 0.02 to 0.05 eV, or over 10% of a small value.", "search": "Paths were searched with the potential PET-MAD (PET-MAD-S 1.6, learned from r²SCAN without spin), with D3(BJ) added. From 6 choices of reacting atoms it relaxed 80 poses with the bonds half made, tried to climb from 0 of them to saddles, and drove the bonds from 10 other starts, and found 10 paths, repeats included. One of the lowest paths was then tried in DFT. A lower path, or another reaction altogether, may exist. Any barrier between the gas and the path's start wasn't searched for in DFT. Beside those counts, a second search from 20 new starts, with another learned potential, offered DFT no further path. The lowest product was sought from poses of the whole gas, and then by 373 relaxations in another learned potential, with the fragments set down at random sites or as in like cases' products. DFT relaxed 3 of the forms that those searches gave, and 1 more, built by rule from this or like cases' products. The times that are listed leave out those searches' runs on the potentials.", "zero_point_terms": "They are harmonic, from the vibrations of 12 atoms at and around the reacting bonds, with all the others held. DFT's are from central differences of 0.03 Å, which soften the turning of an X–H, so that a free H₂'s or HF's reads up to about 200i cm⁻¹. "}, "known_errors": ["This sort of step hasn't been checked against measurements. Where 17 saddles from the same search were set against experiments, mostly for small molecules on silicon and metals, r²SCAN+rVV10's energy from the gas was off by 0.38 eV on average (70% of their mean size), and too low in 16. These checks, and any counts of repeated searches, are from calculations in our DFT code, another code. The quickest 26 of 28 steps that were searched afresh in both codes had the same sort of outcome, though in one a search found only a part of the path. Their r²SCAN+rVV10 barriers and other energies differed by a mean 0.018 eV (under 2%), and by at most 0.05 eV but for two reaction energies (0.13 and 0.28 eV), whose searches probably found different products. The other 2 weren't compared.", "In a random 44 steps with a whole barrier, a harder search from another seed moved that by a mean 0.04 eV (3%), and lowered no highest saddle by over 0.05 eV, but in two it found only a barrier 0.3 or 0.5 eV (5 or 48%) higher. Of eight with a partial or stray path, it lowered one by 1.05 eV (75% of those barriers' mean). Of 11 with no barrier, it gave a saddle in one. ", "Energies are electronic ones, extrapolated to no smearing, with no zero-point, thermal or entropy terms and no spin–orbit coupling. They hold for this slab and coverage, and the slab's size wasn't varied for this case."], "doubts": ["Some of these results are doubtful; see the notes after them."], "reacting_bonds": {"mechanism_searched": "One Cl–F bond parts. The halves were drawn towards open atoms of the surface, but are free to end anywhere, or to part further.", "site_and_mechanism": "with F drawn to Ga and Cl to N", "bonds_to_break": ["F99–Cl97"], "pairs_that_the_search_drew_together": ["Ga85–F99", "N93–Cl97"]}, "outcome": "No barrier was found along this path. DFT followed it downhill to the reacted state. It starts 0.47 eV below the reactants apart, with the gas's nearest atom 3.1 Å from one of the surface's. The lowest product found in which three of the gas's bonds have parted is Cl (on 1 Ga and 1 N) + 3 F (each on 1 Ga), which leaves two unpaired electrons on the surface's anions. The lowest product found with just one bond parted gives -2.91 eV in r²SCAN+rVV10, but has a bent ClF₂, and a straight one parted further as DFT relaxed it.", "values": [{"quantity": "barrier from the path's start to its end", "definition": "No saddle was found, in r²SCAN+rVV10. The other methods didn't test that.", "eV": {"r²SCAN+rVV10": 0.0}}, {"quantity": "reaction energy", "definition": "The energy of the path's end less that of the reactants apart. It's negative where the step releases energy. The product is the minimum in which this path ends, and may not be the lowest.", "eV": {"r²SCAN+rVV10": -5.02, "HSE06-D3(BJ)": -4.79, "rev-vdW-DF2": -4.35, "RPBE": -3.72}, "agreement": "The slab's 3 methods with dispersion agree on the sign, and span 0.67 eV, or 13% of r²SCAN+rVV10's value. RPBE, without dispersion, has the same sign as r²SCAN+rVV10.", "zero_point_term_to_add_eV": {"r²SCAN+rVV10": -0.02}}, {"quantity": "reaction energy to the lowest product found", "definition": "The energy of a further splitting, to the lowest product of a separate search over sites and conformers, which a learned potential proposed and DFT relaxed. No path to that product was calculated. This case's series take this value. In it Cl97 is bonded to N96 and Ga90; F98 is bonded to Ga88; F99 is bonded to Ga87; F100 is bonded to Ga89.", "eV": {"r²SCAN+rVV10": -7.86, "HSE06-D3(BJ)": -7.71, "rev-vdW-DF2": -6.76, "RPBE": -6.07}, "agreement": "The slab's 3 methods with dispersion agree on the sign, and span 1.10 eV, or 14% of r²SCAN+rVV10's value. RPBE, without dispersion, has the same sign as r²SCAN+rVV10."}], "states": {"about": "All of these are r²SCAN+rVV10's, unless a key names another method. An atom's number is its place in the cell, and a bonded neighbour is any atom within about 1.3 times the sum of the covalent radii, which at a saddle can be a mere contact. Energies count from the surface before the step, with any arriving gas far away. An atom's moment is that within its Voronoi cell. A slab's gap and edges are those of the whole thin slab at its k-points, surface states and underside included, so they aren't the material's own. Where a molecule has no bound empty level, its LUMO is a state of its box. The dipole is the whole cell's, and is positive where its positive end is on top. Bader's charges are from VASP's smooth valence density, in basins that critic2 found, and in tests lay up to 0.23 e from those of our DFT code (about 6% of Si's, and 10% of H's). ", "in_order": [{"state": "the surface before the step", "is": "a minimum", "bonded_neighbours_Å": {"Ga85": "N91 1.81, N79 1.90, N81 1.90", "N93": "Ga87 1.81, Ga76 1.89, Ga78 1.89"}, "bader_charges_e": {"Ga85": 1.5, "N93": -1.53}, "gap_eV": {"r²SCAN+rVV10": 1.92, "HSE06-D3(BJ)": 2.82}, "band_edges_from_the_vacuum_eV": {"r²SCAN+rVV10": {"highest_filled": -5.88, "lowest_empty": -3.96}, "HSE06-D3(BJ)": {"highest_filled": -6.32, "lowest_empty": -3.5}}, "dipole_e_Å": -0.02}, {"state": "the arriving gas", "is": "a molecule of ClF₃", "lengths_Å": {"F99–Cl97": 1.61}, "bonded_neighbours_Å": {"Cl97": "F99 1.61, F98 1.72, F100 1.72", "F99": "Cl97 1.61"}, "bader_charges_e": {"Cl97": 1.3, "F99": -0.36}, "homo_lumo_gap_eV": {"r²SCAN+rVV10": 3.45, "HSE06-D3(BJ)": 5.15}}, {"state": "the path's start", "is": "no minimum, but the point from which DFT's free relaxation began, as the potential's search placed it", "energy_eV": -0.47, "lengths_Å": {"F99–Cl97": 1.74, "Ga85–F99": 4.6, "N93–Cl97": 3.13}}, {"state": "the path's end", "is": "a minimum", "energy_eV": -5.02, "lengths_Å": {"F99–Cl97": 2.99, "Ga85–F99": 3.81, "N93–Cl97": 1.9}, "bonded_neighbours_Å": {"Ga85": "N91 1.81, N81 1.89, N79 1.90", "N93": "Cl97 1.90, Ga78 1.96, Ga76 1.96, Ga87 1.98", "Cl97": "F100 1.79, N93 1.90", "F99": "Ga87 1.78"}, "bader_charges_e": {"Ga85": 1.52, "N93": -1.21, "Cl97": 0.43, "F99": -0.73, "sum over the atoms from the gas": -1.41}, "moments_muB": {"cell": 0.0, "N94": 0.87, "Cl97": -0.36, "F100": -0.28, "N93": -0.27}, "gap_eV": {"r²SCAN+rVV10": 0.65, "HSE06-D3(BJ)": 1.56}, "dipole_e_Å": -0.89, "other_bonds_since_the_reactants": "Ga87–F99 and Ga88–F98 formed, and Cl97–F98 parted"}]}, "structures": {"about": "Positions in Å of the reacting groups and the atoms that hold them, with the vacuum along +z. The minima and saddles are r²SCAN+rVV10's. The slab is periodic in its plane, so two bonded atoms may be printed a cell apart.", "the path's start": "Ga76 -2.13 10.59 14.37; Ga78 0.66 12.11 14.36; N79 -3.38 6.24 14.25; N81 -0.59 7.76 14.26; Ga85 -2.38 7.71 14.90; Ga87 0.43 9.22 14.91; Ga88 -2.05 13.78 14.90; N91 -3.23 9.29 15.17; N93 -0.43 10.81 15.20; Cl97 -1.07 10.27 18.22; F98 -2.31 11.45 17.95; F99 0.14 9.05 18.52; F100 -2.08 9.46 19.19", "the path's end": "Ga76 -2.18 10.58 14.30; Ga78 0.69 12.14 14.30; N79 -3.39 6.24 14.26; N81 -0.62 7.77 14.21; Ga85 -2.38 7.72 14.90; Ga87 0.52 9.02 15.12; Ga88 -1.99 13.66 15.14; N91 -3.24 9.30 15.16; N93 -0.42 10.76 15.14; Cl97 -0.48 10.86 17.03; F98 -1.81 13.33 16.86; F99 0.95 8.26 16.67; F100 -0.90 11.50 18.65"}, "notes_on_the_results": {"doubts": ["By the path's end, Cl97–F98 parted too. The search didn't ask for that, and the energies include it.", "A lower electronic state turned up at the path's end, and was relaxed there. The path itself was followed in a higher one."]}, "run_times": ["search for the step's paths with the learned potential PET-MAD and D3(BJ) (100 atoms): 548 s on 16 vCPUs (AMD EPYC).", "starts for a second search with the learned potential PET-MAD and D3(BJ) (100 atoms): 280 s on 8 vCPUs (AMD EPYC).", "searches for saddles and their ends with a learned potential, and not DFT (100 atoms): 61 s on one shared H100.", "r²SCAN+rVV10 relaxation in VASP, with the learned potential PET-MAD choosing the steps (96 atoms): 570 s on 16 vCPUs (AMD EPYC).", "r²SCAN+rVV10 single point in VASP, after a rough start in RPBE, 9 runs (96 to 100 atoms): 285 to 6,815 s each on 32 vCPUs (AMD EPYC, Intel Xeon).", "r²SCAN+rVV10 relaxation of a molecule in VASP, with the learned potential PET-MAD choosing the steps (4 atoms): 225 s on 8 vCPUs (Intel Xeon).", "r²SCAN+rVV10 single point of a molecule in VASP, after a rough start in RPBE (4 atoms): 160 s on 8 vCPUs (AMD EPYC).", "r²SCAN+rVV10 search for saddles and their ends in VASP, with the learned potential PET-MAD choosing the steps, 2 runs (100 atoms): 19,132 to 22,169 s each on 32 vCPUs (AMD EPYC, Intel Xeon).", "r²SCAN+rVV10 relaxation in VASP, with the learned potential PET-MAD choosing the steps, 4 runs (100 atoms): 616 to 2,376 s each on 32 vCPUs (AMD EPYC, Intel Xeon).", "r²SCAN+rVV10 relaxation in VASP, by BFGS steps, 2 runs (100 atoms): 8,265 to 10,964 s each on 32 vCPUs (Intel Xeon).", "rev-vdW-DF2 single point in VASP, after a rough start in RPBE, 3 runs (96 to 100 atoms): 582 to 1,077 s each on 16 vCPUs (AMD EPYC, Intel Xeon).", "RPBE single point in VASP, after a rough start in RPBE, 3 runs (96 to 100 atoms): 303 to 661 s each on 16 vCPUs (AMD EPYC, Intel Xeon).", "HSE06-D3(BJ) single point in VASP, after a rough start in RPBE, 3 runs (96 to 100 atoms): 847 to 1,372 s each on 32 vCPUs (AMD EPYC, Intel Xeon).", "rev-vdW-DF2 single point of a molecule in VASP, after a rough start in RPBE (4 atoms): 90 s on 8 vCPUs (AMD EPYC).", "RPBE single point of a molecule in VASP, after a rough start in RPBE (4 atoms): 54 s on 8 vCPUs (AMD EPYC).", "HSE06-D3(BJ) single point of a molecule in VASP, after a rough start in RPBE (4 atoms): 32 s on 8 vCPUs (AMD EPYC).", "r²SCAN+rVV10 force constants by finite differences in VASP, 2 runs (96 to 100 atoms): 4,299 to 14,666 s each on 32 vCPUs (AMD EPYC).", "r²SCAN+rVV10 force constants by finite differences in VASP (4 atoms): 661 s on 8 vCPUs (AMD EPYC)."]}